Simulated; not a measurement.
{"formula": "Mg2Ag3", "space_group": "I4/mmm", "property": "orbital make-up of the electronic states", "method": {"name": "r²SCAN, with Löwdin's projections of the states", "program": "our DFT code", "known_error": "In our tests on 61 crystals, our DFT code and VASP agreed within 0.05 eV on a centre and 1 point on a share nine times in ten, but another choice of orbitals often changes a share by 10 to 60% of itself, and typically moves a centre by 0.1 eV, or by 0.3 for an early metal's d and 0.7 for a metal's p."}, "notes": ["Our DFT code projects the states on free atoms' orbitals, made orthogonal by Löwdin's method, and our own script averages over energy, so counts and shares are approximate.", "A shell's centre is the mean energy of the middle 80% of its filled states, over all its element's atoms, and its marks are the means around their 10% and 90% points. Its count includes its share of the bonds, so a formally empty shell has one too.", "Energies are from the Fermi level, and states are counted down to −12 eV. A shell may have gaps between its marks, so its centre is a mean and needn't be a level. Weight in a distant band can pull a mark far out, and the centre too.", "Densities of states are of both spins, and are converged to about 5%, except beside narrow peaks and in dips. Those at the Fermi level are averaged over about 0.1 eV, so beside a steep edge they take in its tail."], "caution": "Some of these results are doubtful; see the notes after them.", "values": {"filled_shells": {"Ag 4d": {"electrons_per_atom": 9.9, "centre_eV": -5.21, "lower_mark_eV": -6.1, "upper_mark_eV": -4.2}}, "states_at_the_fermi_level_per_eV_per_atom": 0.27, "mean_states_per_eV_per_atom_in_ranges_from_the_fermi_level": {"−1.5 to 0 eV": 0.29, "−0.3 to 0 eV": 0.29, "0 to 0.3 eV": 0.27, "0 to 1.5 eV": 0.25}, "shares_at_the_fermi_level_percent": {"Ag 4d": 6, "the rest": 94}, "states_at_the_fermi_level_per_eV_per_atom_of_its_element": {"Ag 4d": 0.028}}, "structure": {"cell": {"a": 3.367, "c": 15.712}, "sites": [["Mg", "4e", 0, 0, 0.3972], ["Ag", "2a", 0, 0, 0], ["Ag", "4e", 0, 0, 0.1999]], "relaxed_in": "r²SCAN", "starting_structure": "a calculated one from the Alexandria database"}, "ground_state": {"method": "r²SCAN", "program": "our DFT code", "energy_above_hull_meV_per_atom": 11, "magnetic_order": "none"}, "notes_on_the_results": {"notes": ["Within 1.5 eV of the Fermi level the density of states, per eV and atom and averaged over about 0.1 eV, is highest (0.31) at −0.75 eV. Within 1.5 eV of the Fermi level it is lowest (0.23) at +1.40 eV.", "The rest of the states lies in shells that aren't named, such as most elements' outer s, or in no orbital, as between the atoms. At the Fermi level it is so large that the named shells are a poor description. Most metals' empty p shells aren't projected on, so their neighbours' counts and shares take in part of that weight."]}, "run_times": {"this_property": ["Our DFT code, r²SCAN single point with density of states (5 atoms, 11×11×11 k-mesh, 20×20×20 k-mesh for the density of states): 15 s on 16 vCPUs (AMD EPYC)."]}}